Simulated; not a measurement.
{"formula": "Mg3Co2P2", "space_group": "Cmcm", "property": "Bader charges", "method": {"name": "r²SCAN, with Bader's analysis of the density", "program": "our DFT code", "known_error": "In our tests on over 100 crystals, our DFT code's and VASP's mean charges of an element differed by 0.01 e in the median, and by about 0.3 e at most, in perchlorates, where our DFT code's match a calculation with all the electrons."}, "notes": ["Sites are numbered by element in the order of the structure's list, and are given only where an element's atoms differ by 0.05 e or more.", "A Bader charge is not an oxidation state: in a salt it's usually smaller, and in an alloy it also counts how the atoms share the space.", "Our own script averages the atoms' charges, and gives any maximum of the density on a bond between two like atoms of a non-metal or metalloid to those atoms.", "Electrons between the atoms, as in an electride, count as an atom's unless the density has a maximum there.", "The remaining notes are on the crystal's structure and ground state.", "r²SCAN puts the magnetic metals Cr, Fe and Co too low in energy beside many of their compounds, so one that has been made can seem unstable, most of all where that element is among its competing phases."], "values": {"mean_charges_e": {"Mg": 1.6, "Co": -0.84, "P": -1.56}, "charges_of_unlike_sites_e": {"P1": -1.1, "P2": -2.02}, "mean_basin_volumes_Å3": {"Mg": 5.9, "Co": 17.8, "P": 23.9}}, "structure": {"cell": {"a": 3.673, "b": 9.474, "c": 11.622}, "sites": [["Mg", "4c", 0, 0.0129, 0.25], ["Mg", "8f", 0, 0.2785, 0.6045], ["Co", "8f", 0, 0.4331, 0.0868], ["P", "4a", 0, 0, 0], ["P", "4c", 0, 0.3061, 0.25]], "relaxed_in": "r²SCAN", "starting_structure": "a calculated one from the Open Quantum Materials Database"}, "ground_state": {"method": "r²SCAN", "program": "our DFT code", "energy_above_hull_meV_per_atom": 96, "magnetic_order": "none"}, "run_times": {"this_property": ["Our DFT code, r²SCAN single point with Bader charges (14 atoms, 480 k-points): 16 s on 16 vCPUs (AMD EPYC)."]}}